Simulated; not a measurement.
{"reaction": "SiMe3(OtBu) → SiMe2(OtBu) + Me", "what": "Loss of Me from (tert-butoxy)trimethylsilane as a radical, in the gas", "ligands": {"Me": "methyl", "OtBu": "tert-butoxo"}, "about": "Each species is calculated as one uncharged molecule in vacuum, in its lowest form found, whatever its form in a real solid, liquid or vapour. Molecules are chosen to fill series, and some have never been made.", "series": ["Loss of Me from MMe3(OtBu) as a radical, in the gas", "Loss of X from Si(OtBu)X3 as a radical, in the gas", "Loss of Me from SiMe3Z as a radical, in the gas"], "method": {"program": "Our DFT code, in Gaussian basis sets, with all electrons and scalar relativity (X2C).", "structures": "Shapes, conformers and spins were searched with the learned potential OrbMol-v2. The lowest few of each spin were then relaxed in PBE0-D3(BJ), which also gave the harmonic vibrations. That used x2c-TZVPPall on C and H, and the energies' basis on other atoms.", "energies": "Single points on those structures, each with a search for lower electronic states, in x2c-TZVPPall (quadruple zeta from K on) with added diffuse functions, and with no counterpoise correction. Open shells are unrestricted, and so is a singlet where that lowers it. Each species has the spin that is lowest in ωB97M-V, which is the main method. ωB97M(2) is a double hybrid.", "CCSD(T)": "On restricted Hartree–Fock orbitals, in x2c-TZVPPall, plus MP2's change on going to x2c-QZVPPall with added diffuse functions. Hf to Hg instead have cc-pwCVTZ-PP and cc-pwCVQZ-PP, with core potentials. The valence is correlated, with any shells just under it, and the rest is frozen. It isn't extrapolated to a complete basis.", "ωB97M-V in PySCF": "A repeat in a second code, PySCF, on the same structures, in def2-TZVPPD, which has core potentials beyond Kr and otherwise no relativity.", "thermal_terms": "An ideal gas at 1 bar, of rigid rotors with PBE0-D3(BJ)'s unscaled harmonic vibrations. The entropy of modes under about 100 cm⁻¹ is damped by Grimme's formula. Only one conformer counts, so entropies and free energies of floppy molecules are rough. All the methods share these terms, and the spin–orbit shift.", "charges_and_bond_orders": "Intrinsic charges and spin populations come from our DFT code's own form of intrinsic atomic orbitals, and bond orders are Wiberg–Mayer indices in similar orbitals.", "spin_orbit_coupling": "Only degenerate radicals' first-order lowering is counted, from their PBE0 orbitals, or for a free atom from our DFT code's built-in PBE atom."}, "check_against_measurements": "On 36 measured main-group bond enthalpies (nearly all to H, halogens or alkyls, and none of them to Ga or In), ωB97M-V is off by a mean of 10 kJ/mol (3.1%), and passes the marks that were set beforehand. Its changes between like molecules are 18% off, and 40 of the 40 clear ones have the right sign. The other methods' mean errors are PBE0-D3(BJ) 4.7% on 39, r²SCAN-D4 5.4% on 39, ωB97M(2) 3.3%, CCSD(T) 3.3% on 38. Cases that the two ωB97M functionals were probably fitted to don't count for those.", "check_of_the_search": "Of 139 random reactions that were searched again, with 2.5 times the effort and other random starts, 0 of 263 species and 2 of 32 saddles came out over 4 kJ/mol lower. The largest fall in a barrier was 41 kJ/mol (13%). The reaction enthalpies moved by a mean of 0.1 kJ/mol (0.04%). That leaves out 1 whose repeat hadn't ended.", "products_less_reactants": {"enthalpy_at_298_K_kJ_per_mol": {"ωB97M-V": 397.7, "PBE0-D3(BJ)": 372.8, "r²SCAN-D4": 356.5, "ωB97M(2)": 393.8, "CCSD(T)": 386.3, "ωB97M-V in PySCF": 397.6}, "agreement": "The 6 values agree on its sign. They span 41 kJ/mol, or 10% of ωB97M-V's.", "its_parts_kJ_per_mol": {"ωB97M-V electronic energy": 413.1, "spin–orbit shift": 0.0, "PBE0-D3(BJ) zero-point energy": -21.0, "heating to 298 K": 5.6}, "PBE0-D3(BJ)_entropy_at_298_K_J_per_mol_K": 170, "ωB97M-V_Gibbs_energy_at_1_bar_kJ_per_mol": {"298 K": 347, "500 K": 313, "700 K": 279}, "D3(BJ)_dispersion's_part_of_PBE0's_value_kJ_per_mol": 10.0}, "the_broken_bond_in_PBE0-D3(BJ)": {"ligand": "Me", "distances_Å": {"Si–C": 1.873}, "bond_order": 0.85, "relaxed_force_constant_N_per_m": 281, "ligand's_intrinsic_charge_e": -0.32, "ligand's_Bader_charge_e": -0.72, "electronic_energy_to_part_the_unrelaxed_fragments_kJ_per_mol": 426, "their_relaxation_afterwards_kJ_per_mol": {"the rest": -1, "the ligand": -37}}, "ceilings_on_the_rate": {"method": "A rough ceiling, as no path was searched: the equilibrium constant, times the rate at which the two products would rejoin if every collision of hard spheres 5 Å across did so, and at most kT/h. A barrier to rejoining, a change of spin or the need to line up makes the real rate lower, perhaps by powers of ten. It's the forward rate alone, in the high-pressure limit, so a small molecule at a reactor's pressure can be far slower, and a surface far faster. The rates aren't checked against measurements, and an error of 10 kJ/mol changes one 8-fold at 300 °C. The methods share their entropies, whose error can be tenfold too, and isn't in the spread.", "200 °C": {"log10_of_the_rate_per_s": {"ωB97M-V": -25.0, "PBE0-D3(BJ)": -22.3, "r²SCAN-D4": -20.5, "ωB97M(2)": -24.6, "CCSD(T)": -23.8}, "spread_across_methods_in_powers_of_ten": 4.5, "in_ωB97M-V": {"set_by": "the products' parting", "ΔH_kJ_per_mol": 398, "log10_of_the_prefactor_of_exp(−ΔH/RT)_per_s": 18.9}}, "300 °C": {"log10_of_the_rate_per_s": {"ωB97M-V": -17.4, "PBE0-D3(BJ)": -15.1, "r²SCAN-D4": -13.6, "ωB97M(2)": -17.0, "CCSD(T)": -16.4}, "spread_across_methods_in_powers_of_ten": 3.8, "in_ωB97M-V": {"set_by": "the products' parting", "ΔH_kJ_per_mol": 398, "log10_of_the_prefactor_of_exp(−ΔH/RT)_per_s": 18.8}}, "400 °C": {"log10_of_the_rate_per_s": {"ωB97M-V": -12.1, "PBE0-D3(BJ)": -10.1, "r²SCAN-D4": -8.9, "ωB97M(2)": -11.7, "CCSD(T)": -11.2}, "spread_across_methods_in_powers_of_ten": 3.2, "in_ωB97M-V": {"set_by": "the products' parting", "ΔH_kJ_per_mol": 397, "log10_of_the_prefactor_of_exp(−ΔH/RT)_per_s": 18.8}}}, "species": [{"species": "SiMe3(OtBu)", "name": "(tert-butoxy)trimethylsilane", "formula": "C7H18OSi", "spin": "singlet", "starts_relaxed": {"by the learned potential": 32, "by DFT, until clearly higher": 2}, "in_PBE0-D3(BJ)": {"bonds_to_the_centre": [{"ligand": "Me", "count": 2, "distances_Å": {"Si–C": 1.863}, "bond_order": 0.88, "relaxed_force_constant_N_per_m": 295, "ligand's_intrinsic_charge_e": -0.3}, {"ligand": "Me", "count": 1, "distances_Å": {"Si–C": 1.873}, "bond_order": 0.85, "relaxed_force_constant_N_per_m": 281, "ligand's_intrinsic_charge_e": -0.32}, {"ligand": "OtBu", "count": 1, "distances_Å": {"Si–O": 1.648}, "bond_order": 0.79, "relaxed_force_constant_N_per_m": 435, "ligand's_intrinsic_charge_e": -0.44}], "angles_degrees": {"C–Si–C": [109, 110], "C–Si–O": [104, 112, 113]}, "centre's_charge_e": {"intrinsic": 1.38, "Bader": 2.97}, "dipole_moment_D": 0.93, "highest_filled_level_eV": -7.5, "orbital_gap_eV": 7.25, "zero_point_energy_kJ_per_mol": 623.0, "entropy_at_298_K_J_per_mol_K": 473, "strongest_harmonic_infrared_bands_[cm⁻¹,km/mol]": [[857, 193], [879, 128], [1079, 281], [1234, 163], [3136, 132]], "atoms_Å": "Si 0.000 0.000 0.000; C 0.991 1.375 0.775; H 1.062 1.237 1.856; H 2.005 1.398 0.372; H 0.528 2.347 0.588; C -0.092 0.249 -1.854; H -0.678 -0.528 -2.350; H 0.903 0.262 -2.303; H -0.569 1.208 -2.074; C -1.735 0.007 0.702; H -1.720 -0.209 1.773; H -2.382 -0.727 0.218; H -2.191 0.991 0.567; C 1.388 -3.543 1.097; C 0.757 -2.721 -0.016; C 1.562 -2.871 -1.299; C -0.683 -3.163 -0.236; O 0.818 -1.369 0.415; H 0.822 -3.421 2.022; H 1.409 -4.602 0.836; H 2.410 -3.206 1.275; H 2.582 -2.515 -1.143; H 1.116 -2.292 -2.109; H 1.603 -3.917 -1.610; H -1.154 -2.587 -1.036; H -0.718 -4.216 -0.520; H -1.268 -3.033 0.676"}}, {"species": "SiMe2(OtBu)", "name": "(tert-butoxo)dimethylsilicon", "formula": "C6H15OSi", "spin": "doublet", "⟨S²⟩_in_ωB97M-V": 0.751, "starts_relaxed": {"by the learned potential": 32, "by DFT, until clearly higher": 2}, "in_PBE0-D3(BJ)": {"bonds_to_the_centre": [{"ligand": "Me", "count": 2, "distances_Å": {"Si–C": 1.869}, "bond_order": 0.92, "relaxed_force_constant_N_per_m": 279, "ligand's_intrinsic_charge_e": -0.28}, {"ligand": "OtBu", "count": 1, "distances_Å": {"Si–O": 1.651}, "bond_order": 0.85, "relaxed_force_constant_N_per_m": 426, "ligand's_intrinsic_charge_e": -0.43}], "angles_degrees": {"C–Si–C": [110], "C–Si–O": [105, 112]}, "centre's_charge_e": {"intrinsic": 1.01, "Bader": 2.21}, "centre's_intrinsic_spin_population": 0.8, "dipole_moment_D": 0.75, "highest_filled_level_eV": -5.1, "orbital_gap_eV": 3.63, "zero_point_energy_kJ_per_mol": 523.9, "entropy_at_298_K_J_per_mol_K": 448, "strongest_harmonic_infrared_bands_[cm⁻¹,km/mol]": [[860, 69], [1042, 97], [1059, 182], [1226, 151], [3138, 89]], "atoms_Å": "Si 0.000 0.000 0.000; C 1.234 0.350 -1.360; H 0.732 0.446 -2.325; H 1.761 1.286 -1.151; H 1.974 -0.448 -1.434; C -1.296 1.359 0.057; H -0.820 2.313 0.306; H -2.073 1.161 0.796; H -1.774 1.458 -0.920; C -0.807 -0.424 3.079; C 0.621 -0.699 2.633; C 1.609 -0.113 3.628; C 0.850 -2.194 2.467; O 0.890 -0.056 1.389; H -0.999 -0.881 4.052; H -0.983 0.649 3.163; H -1.522 -0.842 2.365; H 2.631 -0.282 3.284; H 1.489 -0.575 4.609; H 1.453 0.962 3.726; H 1.870 -2.382 2.129; H 0.160 -2.602 1.726; H 0.694 -2.719 3.411"}}, {"species": "Me", "name": "methyl radical", "formula": "CH3", "smiles": "[CH3]", "spin": "doublet", "⟨S²⟩_in_ωB97M-V": 0.753}], "run_times": ["search over shapes, conformers and spins, with the learned potential OrbMol-v2, 3 runs (4 to 27 atoms): 14 to 90 s each on 4 vCPUs (AMD EPYC).", "PBE0-D3(BJ) relaxations and vibrations, in our DFT code, 2 runs (23 to 27 atoms): 164 to 189 s each on 8 vCPUs (AMD EPYC).", "single points in four functionals, with PBE0's charges and bond orders, in our DFT code, 2 runs (23 to 27 atoms): 95 to 169 s each on 8 vCPUs (AMD EPYC).", "PBE0-D3(BJ) relaxations and vibrations, in our DFT code (4 atoms): 14 s on 4 vCPUs (Intel Xeon).", "single points in four functionals, with PBE0's charges and bond orders, in our DFT code (4 atoms): 15 s on 4 vCPUs (AMD EPYC).", "CCSD(T) in a triple-zeta basis, and MP2 in a quadruple-zeta one, in our DFT code (27 atoms): 798 s on 32 vCPUs (Intel Xeon).", "CCSD(T) in a triple-zeta basis, and MP2 in a quadruple-zeta one, in our DFT code (23 atoms): 37 s on one H200.", "CCSD(T) in a triple-zeta basis, and MP2 in a quadruple-zeta one, in our DFT code (4 atoms): 4 s on 4 vCPUs (AMD EPYC).", "PBE0-D3(BJ) single points of the two unrelaxed fragments, in our DFT code (23 atoms): 8 s on 8 vCPUs (AMD EPYC)."]}